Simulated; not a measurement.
{"subject": "Diffusion of one Nb adatom on two layers of pseudomorphic Nb on Ta(110)", "series": ["Adatoms on two layers of pseudomorphic Nb on Ta(110), in which the adatom changes", "Nb adatoms on Ta(110), with a pseudomorphic cap beneath them, in which the cap changes"], "substrate": "The cell has Nb₃₂Ta₄₈ and one adatom, in 11.41 × 11.41 Å at 109°, and is 24.8 Å high. It was cut from the bcc crystal (a = 3.294 Å in r²SCAN+rVV10), with close-packed rows along x, and its lowest 32 atoms are held. The added element's arrangement is a chosen model, begun on the sites that continue the metal's own stacking, and wasn't compared with others, such as mixed, clustered or misfitted ones. The clean slab was relaxed in each semilocal method, also from one random shake, which found nothing lower by over 0.02 eV. No other reconstruction was tried, whatever the real face does.", "method": {"r²SCAN+rVV10": "Plane-wave PAW in the DFT code, with a cutoff of 450 eV (the middle of a smooth one), 3 × 3 k-points centred on Γ, Gaussian smearing of 0.15 eV extrapolated to zero, and a dipole correction. Spin is collinear, with a free moment. Each site and saddle is converged to 0.03 eV/Å on DFT's own forces, and each saddle's DFT curvature along its path is negative or nearly zero, unless a doubt says otherwise. Forces had an SCF tolerance of 1e-6 eV an atom, which is looser than the default. Each energy had the default, and the program's search for lower electronic states.", "PBEsol": "Converged in the same way at its own lattice constant (-0.4%), with a cutoff of 420 eV. Its points began at r²SCAN+rVV10's, and it had no search of its own for other sites or paths.", "RPBE": "Converged in the same way at its own lattice constant (+1.4%), with a cutoff of 420 eV. Its points began at r²SCAN+rVV10's, and it had no search of its own for other sites or paths.", "search": "The learned potential PET-MAD-S v1.6.0 and then PET-OMat-S v1.0.0, corrected to this case's 14 r²SCAN+rVV10 points, proposed the structures. From 6 unlike places it found 1 site and traced 2 paths between sites, and 1 exchange with one surface atom, of which DFT followed the lowest if it came within about 0.6 eV of the hops. Every energy here is DFT's, but which sites a saddle joins, and the stability of each point in other directions, rest on that corrected potential. An exchange that DFT didn't follow can still end far below the adatom's lowest site.", "left_out": "The energies have no zero-point or thermal part, and no spin–orbit coupling. The cell is neutral, and the surface has no defects but those named."}, "known_errors": ["No measurement on a strained, capped, alloyed or partly covered metal was compared. Against 87 measured barriers on flat faces, mostly of metals, r²SCAN+rVV10's median error is 26% (0.08 eV), more often too high than too low, which misses our mark of 20%. Between cases that share an adatom or a substrate and differ by over 0.1 eV, it has the right order in 169 of 186 pairs, with a mean error of 47% of the mean difference. The measurements have errors too, and those of different laboratories sometimes differ severalfold. On the 67 that all three have, the median errors are 25% in r²SCAN+rVV10, 26% in PBEsol and 19% in RPBE.", "Against 26 measured adsorption energies of metal atoms, nearly all on metals, r²SCAN+rVV10's median error is 26% (0.53 eV; always guessing the measured median gives 15%), and it binds too strongly in 21. That misses our mark of 10%.", "A harder search from other starts, begun on another potential, was made for 24 random cases of this sort. It changed none of 31 barriers by over 0.03 eV, and 2 more had a value in only one of the searches. Rearranged structures are only met by chance, and it met one over 0.1 eV below the usual search's lowest in 1 of those cases. In one its lowest site was 1.6 eV (20%) higher.", "In 15 random cases on flat metals, two more layers with a finer k-mesh and more vacuum changed barriers by a mean of 0.01 eV (2% of their mean size) and at most 0.03 eV, and adsorption energies by a mean of 0.04 eV (1% or less of their mean size) and at most 0.14 eV. In 1 case the larger cell gave no barrier. In one more the two cells' lowest sites were unlike structures, 2.8 eV apart.", "In 11 random cases on flat metals, a wider cell changed barriers by a mean of 0.01 eV (3% of their mean size) and at most 0.07 eV, and adsorption energies by a mean of 0.04 eV (1% of their mean size) and at most 0.11 eV. In one more the two cells' lowest sites were unlike structures, 1.1 eV apart."], "meanings": "An adsorption energy is from the clean slab and the free atom, and is negative where the atom binds. A barrier for hopping is the highest saddle on the lowest route that was found from the adatom's lowest site to a copy of it, less that site's energy. A structure counts as rearranged, and not as a site, if an atom of the slab has left its place, or if the adatom lies over 2 Å below where it would touch the slab from above (by covalent radii).", "energies_eV": {"barrier for hopping, in the easiest direction": {"r²SCAN+rVV10": 0.237, "PBEsol": 0.26, "RPBE": 0.233}, "adsorption energy": {"r²SCAN+rVV10": -5.273, "PBEsol": -6.125, "RPBE": -4.99}}, "agreement_between_methods": ["The barrier for hopping spans 0.027 eV among these 3 methods, or 11% of their mean size.", "The adsorption energy spans 1.135 eV among these 3 methods, or 21% of their mean size.", "They agree on the sign of each energy that more than one of them gives."], "rates_per_second": {"about": "At 25, 100, 250 and 400 °C, for crossing one copy of that saddle from the site that its barrier counts from, by transition-state theory with no tunnelling or recrossing. Every method takes r²SCAN+rVV10's prefactors, which treat the adatom alone, on a held slab, as a quantum harmonic oscillator. The prefactors haven't been checked against measurements, and an error of 0.1 eV in a barrier changes a rate 49-fold at 25 °C and 5.6-fold at 400 °C.", "hopping, in the easiest direction": {"prefactor": "1.7e12, 1.7e12, 1.7e12, 1.7e12 (from vibrations of 1.5, 2.6 and 5.1 THz at the site, and 2.4 and 4.9 THz across the saddle)", "r²SCAN+rVV10": "1.7e8, 1.1e9, 8.9e9, 2.9e10", "PBEsol": "6.9e7, 5.3e8, 5.3e9, 1.9e10", "RPBE": "2.0e8, 1.2e9, 9.7e9, 3.1e10", "fastest_over_slowest": "2.9, 2.3, 1.8, 1.6"}}, "routes_in_r²SCAN+rVV10": {"barrier for hopping, in the easiest direction": "Routes of this height span the whole plane. On the corrected potential one of them has 1 move, of 2.9 Å, and advances by (2.9, 0.0) Å."}, "sites_and_saddles_in_r²SCAN+rVV10": {"lowest site": {"place": "a long bridge (the lattice's own site)", "nearest_neighbours_A": "2 Nb at 2.53, 1 Nb at 2.96, 1 Nb at 2.97", "height_over_the_clean_slab's_outermost_atom_A": 1.8, "most_displaced_atom_of_the_slab": "Nb, by 0.12 Å", "adatom's_Bader_charge_e": -0.1, "adatom's_Hirshfeld_moment_muB": 1.13, "cell's_moment_muB": 1.24, "change_in_the_work_function_eV": -0.41, "atoms_around_the_adatom_A": "Nb 0.00 0.00 0.00; Nb 0.96 1.37 -1.89; Nb -0.97 -1.36 -1.89; Nb 1.95 -1.38 -1.75; Nb -1.96 1.38 -1.75; Nb 0.00 0.00 -4.11"}, "saddle of the hop": {"energy_over_the_lowest_site_eV": 0.237, "place": "a short bridge", "nearest_neighbours_A": "2 Nb at 2.48", "height_over_the_clean_slab's_outermost_atom_A": 1.87, "most_displaced_atom_of_the_slab": "Nb, by 0.16 Å", "adatom's_Bader_charge_e": -0.06, "adatom's_Hirshfeld_moment_muB": 1.29, "cell's_moment_muB": 1.2, "change_in_the_work_function_eV": -0.42, "adatom's_rough_share_of_the_motion_along_the_path": 0.87, "atoms_around_the_adatom_A": "Nb 0.00 0.00 0.00; Nb -0.54 1.43 -1.95; Nb 0.55 -1.43 -1.95; Nb -2.31 -1.27 -1.80; Nb 2.32 1.27 -1.80; Nb -3.42 1.39 -1.84; Nb 3.42 -1.38 -1.84"}}, "clean_surface": {"work_function_eV": {"r²SCAN+rVV10": 4.66, "PBEsol": 4.59, "RPBE": 4.33}, "top_layer's_d_band_centre_from_the_Fermi_level_eV": {"r²SCAN+rVV10": {"Nb": 0.97}}}, "free_atom": {"moment_muB": {"r²SCAN+rVV10": 5.0, "PBEsol": 5.0, "RPBE": 5.0}, "has_fractional_occupations_in": ["PBEsol"]}, "notes_on_the_results": {"doubts": ["The methods give the adatom unlike spins at its lowest site, with 1.1 μB in r²SCAN+rVV10, 0.0 μB in PBEsol and 0.2 μB in RPBE."]}, "run_times": ["r²SCAN+rVV10 relaxation of a bulk metal in the DFT code (1 atoms): 12 s on 8 vCPUs (AMD EPYC).", "r²SCAN+rVV10 relaxation of a clean slab (80 atoms): 1,027 s on 16 vCPUs (AMD EPYC).", "search for sites and paths on the learned potential PET-MAD-S v1.6.0 (81 atoms): 234 s on 8 vCPUs (AMD EPYC).", "r²SCAN+rVV10 single points that steer the search in the DFT code, 3 runs (81 atoms): 338 to 1,172 s each on 16 vCPUs (Intel Xeon, Intel Xeon 6975P-C).", "search for sites and paths on the learned potential PET-OMat-S v1.0.0, corrected to the DFT points so far, 2 runs (81 atoms): 232 to 235 s each on 8 vCPUs (AMD EPYC).", "r²SCAN+rVV10 points that settle a minimum, and its search for lower states, in the DFT code (81 atoms): 3,025 s on 16 vCPUs (Intel Xeon).", "r²SCAN+rVV10 points that settle a saddle, and its search for lower states, in the DFT code (81 atoms): 2,734 s on 16 vCPUs (Intel Xeon).", "r²SCAN+rVV10 single point of a clean slab, with the search for lower states, in the DFT code (80 atoms): 1,069 s on 16 vCPUs (AMD EPYC 9R45).", "r²SCAN+rVV10 states of a free atom in the DFT code (1 atoms): 89 s on 8 vCPUs (AMD EPYC).", "r²SCAN+rVV10 single points for the adatom's vibrations in the DFT code, 2 runs (81 atoms): 1,073 to 1,347 s each on 16 vCPUs (AMD EPYC).", "PBEsol relaxation of a bulk metal in the DFT code (1 atoms): 8 s on 8 vCPUs (AMD EPYC).", "PBEsol relaxation of a clean slab, 2 runs (80 atoms): 47 to 523 s each on 16 vCPUs (AMD EPYC).", "PBEsol single point of a clean slab, with the search for lower states, in the DFT code (80 atoms): 716 s on 16 vCPUs (AMD EPYC).", "PBEsol states of a free atom in the DFT code (1 atoms): 28 s on 8 vCPUs (AMD EPYC).", "PBEsol points that settle a minimum, and its search for lower states, in the DFT code (81 atoms): 1,285 s on 16 vCPUs (AMD EPYC).", "PBEsol points that settle a saddle, and its search for lower states, in the DFT code (81 atoms): 1,151 s on 16 vCPUs (AMD EPYC).", "RPBE relaxation of a bulk metal in the DFT code (1 atoms): 9 s on 8 vCPUs (AMD EPYC).", "RPBE relaxation of a clean slab, 2 runs (80 atoms): 53 to 563 s each on 16 vCPUs (AMD EPYC).", "RPBE single point of a clean slab, with the search for lower states, in the DFT code (80 atoms): 1,137 s on 16 vCPUs (AMD EPYC).", "RPBE states of a free atom in the DFT code (1 atoms): 17 s on 8 vCPUs (AMD EPYC).", "RPBE points that settle a minimum, and its search for lower states, in the DFT code (81 atoms): 2,174 s on 16 vCPUs (Intel Xeon).", "RPBE points that settle a saddle, and its search for lower states, in the DFT code (81 atoms): 1,501 s on 16 vCPUs (AMD EPYC)."]}